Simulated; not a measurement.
{"formula": "Li2NiCr(PO4)2", "space_group": "P2_1/m", "property": "Bader charges", "method": {"name": "r²SCAN+U (U = 2.4 eV on Ni and 1 eV on Cr), with Bader's analysis of the density", "program": "our DFT code", "known_error": "In our tests on over 100 crystals, our DFT code's and VASP's mean charges of an element differed by 0.01 e in the median, and by about 0.3 e at most, in perchlorates, where our DFT code's match a calculation with all the electrons."}, "notes": ["A Bader charge is not an oxidation state: in a salt it's usually smaller, and in an alloy it also counts how the atoms share the space.", "Our own script averages the atoms' charges, and gives any maximum of the density on a bond between two like atoms of a non-metal or metalloid to those atoms.", "The remaining notes are on the crystal's structure and ground state.", "In our tests on oxides, the gap in r²SCAN with a U missed measured ones by 0.5 eV on average, and was about as often too wide as too narrow.", "r²SCAN+U can choose the wrong magnetic order, or give one to a crystal that really has none."], "caution": "The crystal's structure or ground state is in some doubt; see the notes after the results.", "values": {"mean_charges_e": {"Li": 0.91, "Ni": 1.41, "Cr": 1.56, "P": 3.86, "O": -1.56}, "mean_basin_volumes_Å3": {"Li": 3.1, "Ni": 9.4, "Cr": 10.4, "P": 2.8, "O": 13.9}}, "structure": {"cell": {"a": 4.697, "b": 6.074, "c": 10.029, "beta": 91.15}, "sites": [["Li", "2a", 0, 0, 0], ["Li", "2d", 0.5, 0, 0.5], ["Ni", "2e", 0.0211, 0.25, 0.2796], ["Cr", "2e", 0.452, 0.25, 0.7795], ["P", "2e", 0.5827, 0.25, 0.095], ["P", "2e", 0.9127, 0.25, 0.5919], ["O", "2e", 0.2397, 0.25, 0.5984], ["O", "2e", 0.2585, 0.25, 0.1004], ["O", "2e", 0.6912, 0.25, 0.9503], ["O", "2e", 0.7912, 0.25, 0.4476], ["O", "4f", 0.2162, 0.5444, 0.3394], ["O", "4f", 0.2718, 0.551, 0.8347]], "relaxed_in": "r²SCAN+U (U = 2.4 eV on Ni and 1 eV on Cr)", "starting_structure": "a calculated one from the Materials Project"}, "ground_state": {"method": "r²SCAN+U", "program": "our DFT code", "energy_above_hull_meV_per_atom": 56, "magnetic_order": "antiferromagnetic"}, "notes_on_the_results": {"notes": ["The remaining notes are on the crystal's structure and ground state.", "The lowest calculated mixture of competing phases rests on the fitted energy of Ni, with which that metal's compounds are usually off by 0.1 eV for each of its atoms, and seldom by over 0.3. Alloys and other metal-rich compounds of Ni are left out in r²SCAN+U, and one of them might lower the mixture."]}, "run_times": {"this_property": ["Our DFT code, r²SCAN+U single point with Bader charges (56 atoms, 70 k-points, spin-polarised): 1.8 min on 16 vCPUs (Intel Xeon)."]}}